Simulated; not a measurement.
{"material": "amorphous SiO₂/largely crystalline HfO₂ with an oxide layer of 75% Ba and 25% Ga", "family": "dipole layers between amorphous silica and largely crystalline hafnia", "design": {"dopant": "Ba", "codopant": "Ga", "share": 25}, "added_cations_1e14_per_cm2": {"Ba": 5.44, "Ga": 1.81}, "method": "Learned potentials made this structure. NEP89 quenched the two films, and PET-MAD relaxed them, and then, with every mass set to 25 u, melted the middle of the stack at 5000 K, held it at 3200 K for 4.5 ps, cooled it to 1400 K in 9 ps and then to 100 K, and relaxed it. r²SCAN at 500 eV (PAW, Γ point, dipole correction) then relaxed it for up to 12 steps, towards 0.12 eV/Å. Atoms tagged 0 stayed where the potentials put them, and those tagged 2 moved as one body. The undoped stacks' and crystalline oxides' values were calculated beforehand in the DFT code, with the same PAW files. A threshold shift is the vacuum step of a blank, which is the same stack with a layer of HfO₂, less this stack's.", "check_against_measurements": "This method missed its check: for six elements, differences between mean shifts were 0.32 V off, where 0.25 was allowed and predicting no change gives 0.44. That supports a large change's direction, and not its size. The other quantities are unchecked. No measured shift was compared for Ba. No measured shift was compared for Ga.", "limits": "There is no silicon channel, gate metal or fixed charge, and the layer was put at the interface by hand. The potentials have no explicit long-range electrostatics. PET-MAD's energies favour large dipoles more than r²SCAN's do, so it probably exaggerates differences between layers. The slab's free faces can set its gap. The melt's height is fixed by an assumed volume for each oxide, which the added thickness mostly repeats.", "note": "This is one small glass. Its step scatters from glass to glass by 0.6 to 1.2 V, depending on the layer, so only the mean of many is a prediction. A state's shares are as the DFT code divides it among the atoms, and another division would give other shares.", "zero_of_the_shifts": "The blank only adds HfO₂ to HfO₂, which should shift nothing, yet its vacuum step lies 0.26 ± 0.05 V from that of the stack with no layer, for an unknown cause. So the zero of these shifts is unsure by about that much, and those from the blank were mostly more negative than the measured ones.", "threshold_shift_of_all_cells_V": {"mean": -0.986, "standard_error": 0.088, "cells": 128, "mean_from_the_stack_with_no_layer": -0.721}, "r2SCAN": {"vacuum_step_hafnia_less_silica_eV": 0.397, "slab_gap_eV": 3.8, "highest_filled_state_shares": {"O": 0.95, "Si": 0.0, "Hf": 0.05, "Ba": 0.0, "Ga": 0.0}, "lowest_empty_state_shares": {"O": 0.69, "Si": 0.22, "Hf": 0.02, "Ba": 0.05, "Ga": 0.02}, "threshold_shift_V": -2.099, "largest_force_left_eV_per_angstrom": 0.071, "dopants": {"Ba": {"effective_coordination_number": 5.31, "oxygen_bond_angstrom": 2.686, "share_of_its_oxygens_on_Si": 0.57, "share_of_its_oxygens_on_Hf": 0.57}, "Ga": {"effective_coordination_number": 3.89, "oxygen_bond_angstrom": 1.838, "share_of_its_oxygens_on_Si": 0.57, "share_of_its_oxygens_on_Hf": 0.43}}, "Si_O_Si_bridges": 41, "oxygens_on_one_Si": 14, "O_O_bonds": 0}, "structure_from_the_learned_potentials": {"cell_angstrom": [10.5, 10.5, 29.0], "elements": "O O O O O Si Si Si Si O Si Si O O O O O O O O Si Si O O Si Si O O O O Si O O Si Si O O Si O O Si Si Si Si O Si O O O O O O Si Si O O O Si O O O O O Si O O O O O Si O O Hf O Hf Hf Hf Hf O O O O O O O O O O O Hf O O O O O O O O O O O O O O Hf Hf Hf O O O O O Hf Hf Hf O O O O O Hf Hf Hf Hf Hf Hf O Hf O Hf Hf O O O O O Hf Hf O O Hf O O O O O O Ba O Ba Ga Ba Ga Ba O Ba Ba O O O O", "tags": "01101001111001001110010101100011110000111111101110000111000000000011100122111121112121122122212112121221121221212121121212212222112211112122211211111111111111111", "positions_angstrom": [[1.5, 6.109, 8.409], [7.691, 3.161, 15.583], [1.622, 8.197, 12.007], [9.453, 1.032, 5.082], [9.817, 7.016, 12.313], [4.208, 8.184, 6.087], [9.647, 2.476, 5.877], [10.438, 5.751, 13.162], [0.106, 8.162, 11.455], [4.29, 10.132, 10.785], [8.116, 4.542, 9.275], [3.072, 6.487, 8.276], [7.533, 4.379, 7.779], [1.239, 6.014, 14.003], [8.498, 3.562, 5.464], [2.8, 2.696, 7.401], [2.523, 1.472, 9.87], [2.153, 3.239, 12.752], [3.707, 8.969, 13.417], [9.347, 2.106, 7.44], [7.524, 4.675, 6.192], [0.562, 2.99, 12.685], [7.769, 8.031, 7.521], [4.208, 1.752, 12.131], [6.704, 9.218, 7.551], [10.499, 6.622, 8.716], [6.599, 5.977, 12.71], [3.265, 4.152, 5.317], [8.193, 6.123, 5.808], [9.105, 8.671, 5.281], [3.23, 0.798, 11.293], [6.43, 1.742, 17.41], [9.39, 0.526, 9.554], [7.418, 2.207, 10.983], [9.963, 10.041, 5.594], [0.976, 9.902, 5.074], [5.645, 8.907, 6.366], [2.952, 1.328, 8.266], [6.344, 1.227, 10.243], [2.088, 0.197, 12.234], [6.267, 4.795, 11.662], [2.176, 9.316, 13.157], [9.688, 0.649, 11.146], [6.821, 1.778, 15.822], [9.529, 5.376, 9.159], [2.338, 2.895, 5.845], [9.984, 9.65, 11.662], [3.518, 6.466, 9.798], [7.011, 5.224, 10.242], [3.351, 7.867, 7.44], [0.69, 3.065, 5.713], [9.98, 10.101, 7.216], [4.397, 5.188, 5.955], [5.357, 0.086, 9.649], [6.034, 9.257, 9.044], [6.889, 3.299, 12.037], [5.934, 4.643, 5.752], [2.359, 10.478, 5.689], [3.961, 5.355, 7.524], [3.424, 9.337, 5.267], [2.252, 0.192, 7.322], [2.692, 1.472, 5.095], [4.458, 0.77, 8.53], [8.807, 7.499, 6.414], [10.143, 7.243, 7.277], [4.354, 6.725, 5.34], [0.014, 7.733, 9.891], [9.176, 5.428, 14.229], [8.299, 3.032, 9.885], [9.003, 0.622, 7.997], [7.481, 0.161, 7.568], [1.223, 9.313, 14.426], [3.931, 5.007, 23.497], [5.081, 3.256, 23.922], [5.809, 8.392, 19.764], [2.394, 1.725, 19.755], [5.476, 5.381, 16.281], [4.015, 2.901, 13.842], [10.33, 3.266, 23.926], [4.024, 6.953, 19.653], [3.806, 3.413, 19.922], [1.252, 3.369, 20.294], [2.638, 3.264, 23.872], [1.492, 6.745, 20.237], [5.401, 5.007, 22.108], [8.911, 3.169, 19.323], [6.443, 4.733, 18.076], [5.4, 8.509, 22.105], [10.327, 10.265, 23.921], [7.378, 8.826, 16.097], [7.885, 10.263, 23.871], [7.927, 8.513, 21.914], [5.402, 1.51, 22.103], [6.515, 3.317, 20.258], [2.636, 10.26, 23.868], [7.786, 8.436, 14.13], [10.252, 2.625, 14.035], [2.68, 1.516, 21.913], [2.696, 2.325, 15.207], [2.678, 8.514, 21.909], [4.171, 6.809, 16.415], [5.078, 10.259, 23.918], [5.075, 6.757, 23.92], [2.216, 8.518, 17.678], [7.736, 4.934, 19.661], [1.266, 10.266, 22.395], [2.502, 3.04, 16.992], [7.929, 5.012, 21.916], [10.326, 6.762, 23.922], [5.557, 1.876, 14.756], [7.884, 6.766, 23.871], [6.6, 10.098, 20.288], [6.519, 3.26, 22.396], [5.383, 2.961, 18.623], [1.269, 3.266, 22.397], [9.16, 8.942, 16.869], [6.747, 6.671, 20.289], [7.93, 1.515, 21.915], [3.601, 1.684, 18.137], [7.888, 3.263, 23.873], [2.946, 5.275, 19.85], [3.928, 8.508, 23.494], [9.179, 8.512, 23.499], [0.02, 3.999, 18.63], [6.515, 6.759, 22.397], [9.182, 5.012, 23.5], [2.634, 6.764, 23.864], [3.934, 1.509, 23.497], [9.418, 5.641, 18.756], [2.442, 8.5, 19.666], [6.517, 10.261, 22.396], [0.15, 8.514, 22.109], [1.079, 2.032, 18.148], [7.694, 0.423, 15.515], [4.296, 3.924, 17.149], [5.36, 9.494, 15.73], [9.182, 1.515, 23.5], [4.264, 8.658, 17.08], [0.152, 1.518, 22.109], [2.68, 5.009, 21.911], [1.264, 6.763, 22.393], [1.563, 10.334, 20.185], [4.166, 9.426, 19.086], [0.15, 5.013, 22.107], [0.016, 4.466, 12.128], [0.067, 3.923, 16.558], [1.978, 4.82, 18.119], [5.968, 10.177, 13.252], [7.029, 6.579, 15.742], [3.641, 6.516, 12.962], [7.676, 6.63, 14.002], [2.614, 4.194, 10.288], [9.348, 3.754, 15.211], [0.502, 6.993, 16.485], [6.211, 8.271, 17.831], [8.756, 0.698, 19.597], [10.447, 0.414, 15.708], [8.281, 1.117, 11.833], [4.694, 4.519, 11.661], [0.195, 1.869, 11.522], [4.709, 4.624, 14.568]]}, "structure_after_r2SCAN": {"cell_angstrom": [10.5, 10.5, 29.0], "elements": "O O O O O Si Si Si Si O Si Si O O O O O O O O Si Si O O Si Si O O O O Si O O Si Si O O Si O O Si Si Si Si O Si O O O O O O Si Si O O O Si O O O O O Si O O O O O Si O O Hf O Hf Hf Hf Hf O O O O O O O O O O O Hf O O O O O O O O O O O O O O Hf Hf Hf O O O O O Hf Hf Hf O O O O O Hf Hf Hf Hf Hf Hf O Hf O Hf Hf O O O O O Hf Hf O O Hf O O O O O O Ba O Ba Ga Ba Ga Ba O Ba Ba O O O O", "tags": "01101001111001001110010101100011110000111111101110000111000000000011100122111121112121122122212112121221121221212121121212212222112211112122211211111111111111111", "positions_angstrom": [[1.5, 6.109, 8.409], [7.501, 3.06, 15.488], [1.486, 8.146, 12.018], [9.453, 1.032, 5.082], [9.659, 6.99, 12.266], [4.208, 8.184, 6.087], [9.647, 2.476, 5.877], [10.256, 5.726, 13.135], [-0.02, 8.137, 11.448], [4.228, 10.091, 10.748], [8.077, 4.545, 9.29], [3.072, 6.487, 8.276], [7.533, 4.379, 7.779], [1.019, 5.997, 14.03], [8.498, 3.562, 5.464], [2.8, 2.696, 7.401], [2.471, 1.448, 9.834], [2.041, 3.255, 12.698], [3.553, 8.949, 13.39], [9.347, 2.106, 7.44], [7.524, 4.675, 6.192], [0.452, 2.983, 12.636], [7.769, 8.031, 7.521], [4.104, 1.716, 12.083], [6.704, 9.218, 7.551], [10.487, 6.607, 8.715], [6.442, 6.003, 12.653], [3.265, 4.152, 5.317], [8.193, 6.123, 5.808], [9.105, 8.671, 5.281], [3.155, 0.749, 11.242], [6.197, 1.664, 17.316], [9.348, 0.514, 9.549], [7.353, 2.217, 10.989], [9.963, 10.041, 5.594], [0.976, 9.902, 5.074], [5.645, 8.907, 6.366], [2.952, 1.328, 8.266], [6.301, 1.209, 10.254], [1.977, 0.144, 12.121], [6.143, 4.802, 11.622], [2.03, 9.315, 13.116], [9.617, 0.642, 11.144], [6.625, 1.696, 15.747], [9.5, 5.37, 9.155], [2.338, 2.895, 5.845], [9.864, 9.628, 11.64], [3.506, 6.469, 9.796], [6.935, 5.218, 10.217], [3.351, 7.867, 7.44], [0.69, 3.065, 5.713], [9.98, 10.101, 7.216], [4.397, 5.188, 5.955], [5.328, 0.063, 9.656], [6.023, 9.249, 9.036], [6.789, 3.316, 12.014], [5.934, 4.643, 5.752], [2.359, 10.478, 5.689], [3.961, 5.355, 7.524], [3.424, 9.337, 5.267], [2.252, 0.192, 7.322], [2.692, 1.472, 5.095], [4.458, 0.77, 8.53], [8.807, 7.499, 6.414], [10.143, 7.243, 7.277], [4.354, 6.725, 5.34], [-0.041, 7.723, 9.876], [8.968, 5.358, 14.149], [8.248, 3.031, 9.889], [9.003, 0.622, 7.997], [7.481, 0.161, 7.568], [1.052, 9.406, 14.352], [3.638, 4.877, 23.38], [4.788, 3.126, 23.805], [5.522, 8.262, 19.672], [2.134, 1.592, 19.631], [5.271, 5.336, 16.243], [3.883, 2.852, 13.794], [10.038, 3.136, 23.809], [3.745, 6.822, 19.527], [3.524, 3.298, 19.798], [0.976, 3.225, 20.172], [2.346, 3.134, 23.756], [1.209, 6.624, 20.11], [5.108, 4.877, 21.991], [8.629, 3.015, 19.208], [6.221, 4.629, 17.983], [5.107, 8.379, 21.988], [10.034, 10.135, 23.804], [7.131, 8.768, 16.096], [7.593, 10.133, 23.754], [7.635, 8.383, 21.797], [5.109, 1.38, 21.986], [6.236, 3.211, 20.15], [2.343, 10.13, 23.751], [7.632, 8.386, 14.142], [10.114, 2.574, 13.95], [2.387, 1.386, 21.796], [2.527, 2.313, 15.117], [2.385, 8.384, 21.792], [3.941, 6.763, 16.2], [4.785, 10.129, 23.801], [4.783, 6.627, 23.804], [1.932, 8.409, 17.562], [7.478, 4.816, 19.586], [0.973, 10.135, 22.278], [2.266, 2.981, 16.909], [7.636, 4.881, 21.799], [10.034, 6.632, 23.805], [5.376, 1.78, 14.672], [7.591, 6.636, 23.754], [6.313, 9.976, 20.164], [6.227, 3.13, 22.279], [5.128, 2.877, 18.513], [0.977, 3.136, 22.28], [8.863, 8.925, 16.971], [6.464, 6.54, 20.169], [7.638, 1.385, 21.798], [3.364, 1.593, 18.012], [7.595, 3.133, 23.756], [2.661, 5.156, 19.749], [3.636, 8.378, 23.377], [8.886, 8.382, 23.382], [-0.265, 3.837, 18.537], [6.223, 6.629, 22.28], [8.889, 4.882, 23.383], [2.342, 6.634, 23.747], [3.641, 1.379, 23.38], [9.172, 5.507, 18.701], [2.151, 8.38, 19.557], [6.224, 10.131, 22.279], [-0.142, 8.384, 21.992], [0.834, 1.906, 18.012], [7.488, 0.339, 15.448], [4.037, 3.908, 17.081], [5.145, 9.459, 15.69], [8.89, 1.384, 23.383], [3.991, 8.58, 16.973], [-0.141, 1.388, 21.992], [2.387, 4.879, 21.794], [0.972, 6.633, 22.276], [1.275, 10.21, 20.059], [3.878, 9.3, 18.994], [-0.143, 4.883, 21.99], [-0.11, 4.456, 12.088], [-0.194, 3.822, 16.467], [1.681, 4.728, 18.015], [5.842, 10.109, 13.225], [6.853, 6.51, 15.719], [3.473, 6.467, 13.08], [7.494, 6.588, 13.988], [2.529, 4.187, 10.266], [9.137, 3.667, 15.091], [0.127, 6.846, 16.578], [5.913, 8.117, 17.732], [8.505, 0.518, 19.516], [10.231, 0.346, 15.766], [8.224, 1.136, 11.837], [4.576, 4.507, 11.62], [0.136, 1.864, 11.459], [4.635, 4.546, 14.508]]}, "run_times": ["melt and quench of 2 cells with the learned potential PET-MAD, 64 runs (161 atoms): 2,061 to 5,702 s each on 4 vCPUs (AMD EPYC, Intel Xeon).", "r²SCAN relaxation, 128 runs (161 atoms): 118 to 1,322 s each on 16 vCPUs (AMD EPYC, Intel Xeon).", "HSE06 single point, 4 runs (161 atoms): 533 to 965 s each on 16 vCPUs (AMD EPYC, Intel Xeon)."]}